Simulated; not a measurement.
{"formula": "Ag2AlSbTe4", "space_group": "I-4", "property": "infrared spectrum", "method": {"name": "r²SCAN+rVV10, from the harmonic vibrations at Γ and the Born charges, with the response to a field in r²SCAN", "program": "dft", "known_error": "In our tests of r²SCAN on 200 measured infrared and Raman lines of 41 crystals, half of the frequencies were within 1.6% and nine in ten within 7%, soft ones worst, but no intensity was compared with a measurement."}, "notes": ["By symmetry, the optical modes are 3A, seen in Raman spectra alone; and 6B + 6E, seen in both Raman and infrared spectra.", "Only a few kinds of bond are examined in naming a mode's motion, so it may also stretch others.", "The lines are at their harmonic, transverse frequencies. Stability away from Γ wasn't calculated. Intensities are areas, averaged over directions and for a mole of the formula as it's written. A relative one has the largest as 100, and is null where symmetry forbids the line. Brackets give the direction of the field that is absorbed. Only the main shares of the kinetic energy are given.", "The values leave out spin–orbit coupling.", "The remaining notes are on the crystal's structure and ground state.", "r²SCAN+rVV10 puts Cu's and Ag's filled d levels too high, so such a compound's gap is typically 0.6 to 1.1 eV too narrow, and can close.", "With spin–orbit coupling a gap in r²SCAN+rVV10 is usually too narrow, so it needn't be nearer the real one than the gap without."], "caution": "Some of these results are doubtful; see the notes after them.", "values": {"infrared_active_lines": 12, "strongest_line_cm-1": 292, "its_intensity_km_per_mol": 500, "total_intensity_km_per_mol": 1527, "highest_polar_longitudinal_frequency_cm-1": 300, "lines": [{"frequency_cm-1": 16, "symmetry": "E (⊥ c)", "relative_intensity": 5, "raman_active": true, "kinetic_energy": "Te 48%, Ag 44%"}, {"frequency_cm-1": 41, "symmetry": "B (∥ c)", "relative_intensity": 1, "raman_active": true, "kinetic_energy": "Te 43%, Ag 35%, Sb 21%"}, {"frequency_cm-1": 48, "symmetry": "B (∥ c)", "relative_intensity": 0, "raman_active": true, "kinetic_energy": "Ag 58%, Te 36%"}, {"frequency_cm-1": 48, "symmetry": "E (⊥ c)", "relative_intensity": 5, "raman_active": true, "kinetic_energy": "Te 55%, Ag 29%"}, {"frequency_cm-1": 107, "symmetry": "E (⊥ c)", "relative_intensity": 3, "raman_active": true, "kinetic_energy": "Ag 63%, Te 31%", "motion": "stretches Ag–Te"}, {"frequency_cm-1": 115, "symmetry": "A", "relative_intensity": null, "raman_active": true, "kinetic_energy": "Te 100%"}, {"frequency_cm-1": 117, "symmetry": "A", "relative_intensity": null, "raman_active": true, "kinetic_energy": "Te 100%"}, {"frequency_cm-1": 118, "symmetry": "B (∥ c)", "relative_intensity": 5, "raman_active": true, "kinetic_energy": "Te 62%, Ag 34%", "motion": "stretches Ag–Te"}, {"frequency_cm-1": 124, "symmetry": "E (⊥ c)", "relative_intensity": 23, "raman_active": true, "kinetic_energy": "Sb 43%, Te 40%, Ag 16%"}, {"frequency_cm-1": 128, "symmetry": "B (∥ c)", "relative_intensity": 37, "raman_active": true, "kinetic_energy": "Sb 55%, Te 31%"}, {"frequency_cm-1": 133, "symmetry": "E (⊥ c)", "relative_intensity": 34, "raman_active": true, "kinetic_energy": "Te 56%, Ag 23%, Sb 21%", "motion": "stretches Ag–Te"}, {"frequency_cm-1": 136, "symmetry": "B (∥ c)", "relative_intensity": 4, "raman_active": true, "kinetic_energy": "Te 58%, Ag 34%", "motion": "stretches Ag–Te"}, {"frequency_cm-1": 139, "symmetry": "A", "relative_intensity": null, "raman_active": true, "kinetic_energy": "Te 100%"}, {"frequency_cm-1": 284, "symmetry": "B (∥ c)", "relative_intensity": 88, "raman_active": true, "kinetic_energy": "Al 87%", "motion": "stretches Al–Te"}, {"frequency_cm-1": 292, "symmetry": "E (⊥ c)", "relative_intensity": 100, "raman_active": true, "kinetic_energy": "Al 89%", "motion": "stretches Al–Te"}]}, "structure": {"cell": {"a": 6.465, "c": 12.782}, "sites": [["Ag", "2a", 0, 0, 0], ["Ag", "2c", 0, 0.5, 0.25], ["Al", "2b", 0, 0, 0.5], ["Sb", "2d", 0, 0.5, 0.75], ["Te", "8g", 0.2242, 0.2533, 0.3861]], "relaxed_in": "r²SCAN+rVV10", "starting_structure": "a calculated one from the Alexandria database"}, "ground_state": {"method": "r²SCAN+rVV10", "program": "dft", "energy_above_hull_meV_per_atom": 121, "magnetic_order": "none"}, "notes_on_the_results": {"notes": ["The second strongest line, at 284 cm⁻¹, is 88% as strong as the strongest, so a small error could make them change places.", "The Born charges, as means over directions and each element's atoms, are 1.16 for Ag, 2.51 for Al, 2.61 for Sb and −1.86 for Te. A line's dipole needn't follow from the mean Born charges, since their principal values run from 2.09 to 3.35 for Al and from −3.61 to −0.72 for Te.", "The lowest vibration at Γ, at 16 cm⁻¹, is too near zero to tell whether the crystal would distort.", "In this method a strain lowers the structure's energy, so it is mechanically unstable, and these values are for it undistorted."]}, "run_times": {"this_property": ["r²SCAN+rVV10 finite-difference Γ-point phonons with their ground state, 2 runs (8 atoms): 2.4 min (5×5×5 k-mesh) and 6.8 min (432 k-points) on 16 vCPUs (Intel Xeon).", "r²SCAN DFPT permittivity and Born charges with their ground state (8 atoms, 5×5×5 k-mesh, further k-points of its own for the field's response): 34 s on 16 vCPUs (AMD EPYC).", "Together these used 2.6 vCPU-hours."]}}